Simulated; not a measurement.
{"subject": "A step of wet etching: the Sn–O bond of Sn(OH)₃–OSn(OH)₃, attacked in water by HBr, with 3 further water molecules", "context": "The cluster is a free molecule that stands for one site of SnO₂, with no lattice to hold it. A metal starts with at most four neighbours here, fewer than it has in many solids, and so may react far more easily than its film. Its levels include its uptake of water, which is taken to be fast, so they aren't like for like with a nonmetal's. It can take up only the case's own few waters, which it shares with any second metal, so it may still have too few. The etchant is met in hydrobromic acid. Clusters and etchants are crossed systematically, so this needn't be a workable etch, and one step's rate isn't a film's etch rate.", "cluster_smiles": "[OH][Sn]([OH])([OH])[O:2][Sn:1]([OH])([OH])[OH]", "etchant_smiles": "[BrH:3]", "numbered_atoms": "1 is the centre, 2 leaves it, and 3 or an atom like it attacks. Protons on N, O, S and halogens are free to move, so the names are of the starting forms.", "total_charge": 0, "method": {"search": "A learned potential (OrbMol-v2), with a correction for the solvent that we fitted to DFT, searched at random for the complexes, intermediates and saddles, with protons passing directly or by way of the other molecules. It kept only paths on which the named etchant breaks the named bond, though a water may bind the centre too, and which leave the cluster's other bonds whole. So an attack by another of the molecules, on another bond or on a capping group may be faster. It also left out structures with a further bridge to a metal, which can be much lower. Most of that search ran on a quicker network that we taught to copy the potential, which then refined the lowest. A second search tried more of the waters on each metal, and other ways of sharing them and their protons, at the minima and saddles of the likelier paths, and a third did so again at those that then seemed to decide the barrier. DFT converged those that seemed clearly lower, and ωB97M-V chose among them. B3LYP-D4 binds each of a metal's ligands about 10 kJ/mol more weakly than ωB97M-V. That, and its liking for H₃O⁺, were then allowed for in choosing those forms, the paths and the side wells. All structures are closed shells, so no path by way of radicals, or of the solid's own electrons and holes, was searched.", "structures_and_vibrations": "B3LYP-D4 in PySCF, in a C-PCM continuum of water with SMD's radii (but at least 2 Å for metals), then converged the lowest candidates, followed each saddle downhill to both its ends by relaxations in short steps, and gave the vibrations, by differences of its forces. Its basis is def2-SVP on H to F, and def2-TZVP on heavier atoms without the main groups' f functions, with diffuse functions on N, chalcogens and halogens. Every structure, vibration and energy here is from DFT or beyond. ", "energies": "Final energies are single points by PySCF, in the def2-TZVPD basis with density fitting, in SMD's continuum of water at 25 °C, with SMD18's radii for Br and I and at least 2 Å for each metal. Elements past Kr have def2's scalar-relativistic core potentials, and there is no other relativity, no spin–orbit coupling and no counterpoise correction. The second continuum is C-PCM, with 1.2 times the van der Waals radii (1.32 Å for H, and at least 2.4 Å for metals) and no surface tensions. The values in a vacuum are on the same structures. There most ions with two or more negative charges don't bind their last electrons, which only the basis holds in. CCSD(T) is a composite estimate of its basis limit in a vacuum, with ωB97M-V's solvation energy added: Hartree–Fock in quadruple zeta, MP2's correlation extrapolated from triple and quadruple zeta (both by PySCF), and Psi4's DLPNO-CCSD(T) less its local MP2 in triple zeta, with its normal cut-offs, but for a tight one on pairs and looser ones on triples. The bases are jun-cc-pV(n+d)Z for H, B to F and Al to Cl, cc-pwCVnZ for the d block, and aug-cc-pwCVnZ less its highest diffuse shell for the heavier p block, with core potentials from Cu on. The d block's outer cores and the heavier p block's d shells are correlated, and other cores are frozen. On 14 small reactions of ours, the local approximation was 0.014 eV (0.6% of their mean size) from canonical CCSD(T) on average, and at most 0.04 eV (3%), and bound every complex a little too weakly.", "charges_and_bond_orders": "Charges, Wiberg's bond orders (both in intrinsic atomic orbitals) and frontier levels are ωB97M-V's in SMD. Atoms are numbered by their lines in that point's own structure, and angles are in degrees.", "free_energies": "A free energy adds to each method's energy the zero-point and thermal terms of a rigid rotor and harmonic oscillator, with Grimme's free-rotor entropy for soft modes, at 1 mol/L. Each state is the lowest arrangement that was found for it, with no symmetry number or entropy of conformers, so values are for one bond. Changes of conformer and of hydrogen bonds, the moves of protons away from an intermediate's centre or within the reactants' and products' complexes, and a metal's uptake of water are all taken to be fast.", "barriers_and_rates": "The barrier is the largest rise in free energy along the path, from the separate reactants, their complex, or any intermediate that is reached before that rise's top. B3LYP-D4, with estimated thermal terms, judges which minima off the path are so reached. But where such a minimum seemed deep enough to raise the barrier, and its way in lay within about 30 kJ/mol of that top, ωB97M-V at 25 °C settles it for all methods. Every method's barrier is along the path that is lowest by ωB97M-V, which needn't be its own lowest. Rates are Eyring's, with no tunnelling or recrossing. The continuum is that of pure water at 25 °C at every temperature, which is a rough stand-in for a hot or concentrated bath, and its own entropy is counted in the energy. Bringing molecules together costs a gas's entropy here, so a barrier from the separate reactants probably grows too fast with temperature, by roughly 15 kJ/mol in 100 K, and these rates give no reliable activation energy."}, "known_errors": "These calculations missed their check against measurements, in every method. On 31 measured rates of molecules in water, ωB97M-V's barriers are 13 kJ/mol (17%) off on average, which is over a hundredfold in rate. It orders 49 of 53 clearly different pairs of molecules' rates rightly, but its differences are about as far off as the measured ones are large. Against 19 etch rates of Si, Ge and their compounds, each taken as one site's barrier, it's 27 kJ/mol (30%) off, and orders only 16 of 21 clear pairs rightly, so it doesn't predict selectivities. Its 22 activation energies are 30 kJ/mol (51%) too low on average. No molecule tested an oxidation, fluoride's attack on Si, or any bond of Si or Ge but Si–O, and nothing tested HfO₂, ZrO₂, a low-k film or any III–V compound but AlN. For metals, ωB97M-V's barriers are 15 kJ/mol (29%) too low on average for eight exchanges on dissolved Al and Ga. Against nine etch rates of metals' oxides they are 44 (54%) too low, and order only 8 of 14 clear pairs rightly. In our own tests, three new searches in place of the one, with an earlier and less thorough way of following them up, moved 102 barriers by 4 kJ/mol (6%) on average, 13 of them by over 10, and by at most 26. Converging and vibrating the structures again in a triple-zeta basis on every atom moved 21 smaller cases' barriers by 1.2 kJ/mol (1.4%) on average, and by at most 4. The forces leave out the grid's response. Adding it, on a finer grid, moved 34 structures' free energies by 0.3 kJ/mol on average (0.4% of a typical barrier), and by at most 3.", "separate_reactants": {"about": "The zero of every level is the cluster alone at 1 mol/L, and the etchant together with its waters at 1 mol/L, each in the continuum. That leaves out the coming together of Br⁻ and H₃O⁺ from a dilute bath, whose free energy is +25 kJ/mol by ωB97M-V at 1 mol/L, from three waters round each. Its metal has taken up no more water there, so the other levels include any that it then binds.", "cluster": {"centre": "Sn6", "centre's_charge": 2.04, "centre's_neighbours": [{"atoms": "Sn6–O5", "group": "O(Sn), which leaves", "length_ang": 1.967, "bond_order": 0.71, "charge": -1.03, "hydrogen_bonds_accepted": 0}, {"atoms": "Sn6–O7", "group": "OH", "length_ang": 1.975, "bond_order": 0.72, "charge": -0.91, "hydrogen_bonds_accepted": 0, "angle_from_the_leaving_atom": 105}, {"atoms": "Sn6–O8", "group": "OH", "length_ang": 1.995, "bond_order": 0.66, "charge": -0.9, "hydrogen_bonds_accepted": 1, "angle_from_the_leaving_atom": 103}, {"atoms": "Sn6–O9", "group": "OH", "length_ang": 1.979, "bond_order": 0.71, "charge": -0.91, "hydrogen_bonds_accepted": 0, "angle_from_the_leaving_atom": 114}], "highest_filled_eV": -11.376, "lowest_empty_eV": -0.592}, "etchant_with_its_waters": {"molecules": "Br⁻ + H₃O⁺ + 2 H₂O", "highest_filled_eV": -9.061}}, "mechanism": "binding first: the metal takes a new group, beside its waters or in place of one, and the bond breaks afterwards", "lowest_path_found": [{"point": "the reactants' complex", "molecules": "Sn₂H₁₃O₁₀⁺ + Br⁻", "free_energy_at_25_C_kJ_per_mol": {"ωB97M-V": -89.9, "PBE0-D3(BJ)": -74.0, "r²SCAN-D4": -94.0, "LC-ωPBE-D3(BJ)": -85.7, "ωB97M-V in C-PCM": -100.0}, "energy_without_thermal_terms_by_ωB97M-V_kJ_per_mol": -167.0, "centre": "Sn6", "centre's_charge": 2.0, "centre's_neighbours": [{"atoms": "Sn6–O5", "group": "OH(Sn), which leaves", "length_ang": 2.166, "bond_order": 0.38, "charge": -0.85, "hydrogen_bonds_accepted": 0}, {"atoms": "Sn6–O7", "group": "OH", "length_ang": 2.019, "bond_order": 0.63, "charge": -0.95, "hydrogen_bonds_accepted": 0, "angle_from_the_leaving_atom": 173}, {"atoms": "Sn6–O9", "group": "OH", "length_ang": 2.025, "bond_order": 0.57, "charge": -0.87, "hydrogen_bonds_accepted": 1, "angle_from_the_leaving_atom": 84}, {"atoms": "Sn6–O11", "group": "OH", "length_ang": 1.993, "bond_order": 0.68, "charge": -0.93, "hydrogen_bonds_accepted": 0, "angle_from_the_leaving_atom": 88}, {"atoms": "Sn6–O12", "group": "OH", "length_ang": 2.023, "bond_order": 0.58, "charge": -0.87, "hydrogen_bonds_accepted": 1, "angle_from_the_leaving_atom": 82}]}, {"point": "saddle 1", "what": "Between the two ends of its descents, Sn6–Br10 forms and H15 moves from O3 to O12.", "unstable_mode_per_cm": "51i", "that_mode_mostly_changes": ["Sn6–Br10"], "free_energy_at_25_C_kJ_per_mol": {"ωB97M-V": -69.5, "PBE0-D3(BJ)": -50.2, "r²SCAN-D4": -73.3, "LC-ωPBE-D3(BJ)": -62.9, "ωB97M-V in C-PCM": -77.5}, "energy_without_thermal_terms_by_ωB97M-V_kJ_per_mol": -153.8, "centre": "Sn6", "centre's_charge": 1.94, "centre's_neighbours": [{"atoms": "Sn6–O5", "group": "OH(Sn), which leaves", "length_ang": 2.176, "bond_order": 0.36, "charge": -0.84, "hydrogen_bonds_accepted": 0}, {"atoms": "Sn6–O7", "group": "OH", "length_ang": 2.021, "bond_order": 0.63, "charge": -0.95, "hydrogen_bonds_accepted": 0, "angle_from_the_leaving_atom": 176}, {"atoms": "Sn6–O9", "group": "OH", "length_ang": 2.039, "bond_order": 0.56, "charge": -0.86, "hydrogen_bonds_accepted": 1, "angle_from_the_leaving_atom": 88}, {"atoms": "Sn6–Br10", "group": "Br", "length_ang": 3.524, "bond_order": 0.13, "charge": -0.76, "hydrogen_bonds_accepted": 2, "angle_from_the_leaving_atom": 68}, {"atoms": "Sn6–O11", "group": "OH", "length_ang": 2.002, "bond_order": 0.67, "charge": -0.93, "hydrogen_bonds_accepted": 0, "angle_from_the_leaving_atom": 88}, {"atoms": "Sn6–O12", "group": "OH", "length_ang": 2.03, "bond_order": 0.57, "charge": -0.88, "hydrogen_bonds_accepted": 1, "angle_from_the_leaving_atom": 83}], "other_changing_bonds": [{"atoms": "O3–H15", "length_ang": 1.032, "bond_order": 0.65}, {"atoms": "O12–H15", "length_ang": 1.542, "bond_order": 0.18}]}, {"point": "intermediate 1", "what": "an intermediate with the bond whole, and a new group other than water on the metal", "molecules": "Sn₂H₁₃O₁₀Br", "free_energy_at_25_C_kJ_per_mol": {"ωB97M-V": -133.4, "PBE0-D3(BJ)": -112.1, "r²SCAN-D4": -137.7, "LC-ωPBE-D3(BJ)": -128.2, "ωB97M-V in C-PCM": -146.8}, "energy_without_thermal_terms_by_ωB97M-V_kJ_per_mol": -197.2, "centre": "Sn6", "centre's_charge": 1.8, "centre's_neighbours": [{"atoms": "Sn6–O5", "group": "OH(Sn), which leaves", "length_ang": 2.125, "bond_order": 0.42, "charge": -0.85, "hydrogen_bonds_accepted": 0}, {"atoms": "Sn6–O7", "group": "OH₂", "length_ang": 2.19, "bond_order": 0.35, "charge": -0.73, "hydrogen_bonds_accepted": 0, "angle_from_the_leaving_atom": 84}, {"atoms": "Sn6–O9", "group": "OH", "length_ang": 2.025, "bond_order": 0.6, "charge": -0.95, "hydrogen_bonds_accepted": 0, "angle_from_the_leaving_atom": 92}, {"atoms": "Sn6–Br10", "group": "Br", "length_ang": 2.599, "bond_order": 0.69, "charge": -0.47, "hydrogen_bonds_accepted": 0, "angle_from_the_leaving_atom": 90}, {"atoms": "Sn6–O11", "group": "OH₂", "length_ang": 2.18, "bond_order": 0.35, "charge": -0.74, "hydrogen_bonds_accepted": 0, "angle_from_the_leaving_atom": 85}, {"atoms": "Sn6–O12", "group": "OH", "length_ang": 2.02, "bond_order": 0.62, "charge": -0.95, "hydrogen_bonds_accepted": 0, "angle_from_the_leaving_atom": 168}], "imaginary_modes_counted_as_real_per_cm": ["4i"]}, {"point": "saddle 2", "what": "Between the two ends of its descents, Sn6–O5 breaks.", "unstable_mode_per_cm": "47i", "that_mode_mostly_changes": ["O5–Sn6"], "free_energy_at_25_C_kJ_per_mol": {"ωB97M-V": -84.4, "PBE0-D3(BJ)": -68.2, "r²SCAN-D4": -89.9, "LC-ωPBE-D3(BJ)": -78.0, "ωB97M-V in C-PCM": -98.9}, "energy_without_thermal_terms_by_ωB97M-V_kJ_per_mol": -154.8, "centre": "Sn6", "centre's_charge": 1.8, "centre's_neighbours": [{"atoms": "Sn6–O5", "group": "OH(Sn), which leaves", "length_ang": 3.158, "bond_order": 0.05, "charge": -0.9, "hydrogen_bonds_accepted": 1}, {"atoms": "Sn6–O7", "group": "OH", "length_ang": 1.988, "bond_order": 0.68, "charge": -0.94, "hydrogen_bonds_accepted": 0, "angle_from_the_leaving_atom": 57}, {"atoms": "Sn6–O9", "group": "OH", "length_ang": 1.995, "bond_order": 0.67, "charge": -0.93, "hydrogen_bonds_accepted": 0, "angle_from_the_leaving_atom": 163}, {"atoms": "Sn6–Br10", "group": "Br", "length_ang": 2.611, "bond_order": 0.68, "charge": -0.47, "hydrogen_bonds_accepted": 0, "angle_from_the_leaving_atom": 96}, {"atoms": "Sn6–O11", "group": "OH₂", "length_ang": 2.186, "bond_order": 0.35, "charge": -0.74, "hydrogen_bonds_accepted": 0, "angle_from_the_leaving_atom": 82}, {"atoms": "Sn6–O12", "group": "OH", "length_ang": 2.025, "bond_order": 0.58, "charge": -0.86, "hydrogen_bonds_accepted": 1, "angle_from_the_leaving_atom": 76}], "other_imaginary_modes_counted_as_real_per_cm": ["61i"]}, {"point": "the products' complex", "molecules": "SnH₇O₅Br + SnH₆O₅", "free_energy_at_25_C_kJ_per_mol": {"ωB97M-V": -91.9, "PBE0-D3(BJ)": -78.7, "r²SCAN-D4": -97.9, "LC-ωPBE-D3(BJ)": -88.4, "ωB97M-V in C-PCM": -98.6}, "energy_without_thermal_terms_by_ωB97M-V_kJ_per_mol": -165.5, "centre": "Sn6", "centre's_charge": 1.8, "centre's_neighbours": [{"atoms": "Sn6–O5", "group": "OH₂(Sn), which leaves", "length_ang": 4.113, "bond_order": 0, "charge": -0.73, "hydrogen_bonds_accepted": 0}, {"atoms": "Sn6–O3", "group": "OH₂", "length_ang": 2.239, "bond_order": 0.31, "charge": -0.72, "hydrogen_bonds_accepted": 0}, {"atoms": "Sn6–O7", "group": "OH", "length_ang": 2.053, "bond_order": 0.53, "charge": -0.87, "hydrogen_bonds_accepted": 1}, {"atoms": "Sn6–O8", "group": "OH", "length_ang": 2.025, "bond_order": 0.6, "charge": -0.96, "hydrogen_bonds_accepted": 0}, {"atoms": "Sn6–O9", "group": "OH", "length_ang": 2.02, "bond_order": 0.62, "charge": -0.95, "hydrogen_bonds_accepted": 0}, {"atoms": "Sn6–Br10", "group": "Br", "length_ang": 2.622, "bond_order": 0.66, "charge": -0.49, "hydrogen_bonds_accepted": 0}, {"atoms": "Sn6–O12", "group": "OH₂", "length_ang": 2.203, "bond_order": 0.33, "charge": -0.73, "hydrogen_bonds_accepted": 0}]}], "barrier": {"at_25_C_kJ_per_mol": {"ωB97M-V": 49.0, "PBE0-D3(BJ)": 43.9, "r²SCAN-D4": 47.7, "LC-ωPBE-D3(BJ)": 50.2, "ωB97M-V in C-PCM": 48.2}, "range_over_the_methods_kJ_per_mol": 6.3, "that_range_as_percent_of_ωB97M-V's_barrier": 13, "by_ωB97M-V_it_runs": "from intermediate 1 to saddle 2", "its_parts_by_ωB97M-V_kJ_per_mol": {"energy_in_a_vacuum": 47.8, "the_continuum": -5.4, "zero_point_energy": 2.2, "thermal_enthalpy": -3.1, "minus_T_times_entropy": 7.5}, "the_same_rise_by_the_structures'_B3LYP-D4_kJ_per_mol": 46.3}, "rates": [{"celsius": 25, "barrier_by_ωB97M-V_kJ_per_mol": 49.0, "log10_of_the_rate_per_second_with_1_mol_per_L_of_etchant_with_its_parts_together": {"ωB97M-V": 4.2, "PBE0-D3(BJ)": 5.1, "r²SCAN-D4": 4.4, "LC-ωPBE-D3(BJ)": 4.0, "ωB97M-V in C-PCM": 4.3}}, {"celsius": 80, "barrier_by_ωB97M-V_kJ_per_mol": 50.4, "log10_of_the_rate_per_second_with_1_mol_per_L_of_etchant_with_its_parts_together": {"ωB97M-V": 5.4, "PBE0-D3(BJ)": 6.2, "r²SCAN-D4": 5.6, "LC-ωPBE-D3(BJ)": 5.2, "ωB97M-V in C-PCM": 5.5}}], "net_reaction": {"about": "That bond's reaction with the neutral reagent, between separate molecules in the continuum with no explicit water, each at 1 mol/L but for water, which is pure. Against eight measured equilibria, ωB97M-V's net reactions are 28 kJ/mol (109%) too favourable for the four in which HF replaces a borate's OH, and 6 (47%) off on average for the rest.", "smiles": "Br + [OH][Sn]([OH])([OH])[O][Sn]([OH])([OH])[OH] >> [OH][Sn]([OH])([OH])[Br] + [OH][Sn]([OH])([OH])[OH]", "free_energy_at_25_C_kJ_per_mol": {"ωB97M-V": -77.8, "PBE0-D3(BJ)": -84.1, "r²SCAN-D4": -78.8, "LC-ωPBE-D3(BJ)": -75.0, "CCSD(T)": -73.4, "ωB97M-V in C-PCM": -72.2}, "energy_without_thermal_terms_by_ωB97M-V_kJ_per_mol": -65.2}, "other_saddles_or_held_points": {"about": "These are the structures' own B3LYP-D4 energies, with no thermal terms, above the reactants' complex. None is on the paths above.", "list": [{"between": ["intermediate 1", "an intermediate with the bond whole, and a new group other than water on the metal"], "is_a_saddle": true, "energy_kJ_per_mol": 11.2, "changing_bonds_ang": ["O–H 1.43", "O–H 1.31", "O–H 1.07", "O–H 1.14"]}, {"between": ["the products' complex", "an intermediate with the bond whole, and a new group other than water on the metal"], "is_a_saddle": true, "energy_kJ_per_mol": 18.3, "changing_bonds_ang": ["O–Sn 2.79"]}, {"between": ["intermediate 1", "an intermediate with the bond whole, and a new group other than water on the metal"], "is_a_saddle": true, "energy_kJ_per_mol": 22.2, "changing_bonds_ang": ["O–H 1.22", "O–H 1.02", "O–H 1.20"]}, {"between": ["the reactants' complex", "an intermediate with the bond whole, and a new group other than water on the metal"], "is_a_saddle": true, "energy_kJ_per_mol": 41.1, "changing_bonds_ang": ["Sn–Br 3.23"]}]}, "starts_in_the_search": 11179, "series": ["M(OH)₃–OM(OH)₃, in which what changes is the element M", "Sn(OH)₃ bound to a metal through O, in which what changes is the group that leaves", "Sn(OH)₃–OSn(OH)₃ with each etchant"], "structures_ang": {"the separate cluster": ["O -0.421 2.334 -2.634", "Sn 0.180 0.632 -1.827", "O -1.184 -0.805 -1.900", "O 1.748 0.266 -2.974", "O 0.705 0.895 0.064", "Sn 0.072 -0.106 1.635", "O -0.636 1.274 2.857", "O -1.339 -1.302 0.886", "O 1.493 -1.067 2.622", "H -1.204 2.687 -2.177", "H -1.347 -1.128 -0.982", "H 2.152 -0.593 -2.761", "H -0.697 0.946 3.771", "H -1.331 -2.187 1.290", "H 1.810 -1.846 2.132"], "the reactants' complex": ["O -0.685 1.613 -1.210", "Sn 0.037 -0.361 -1.703", "O -1.876 -1.095 -1.004", "O 1.977 0.642 -2.077", "O 0.630 -0.420 0.293", "Sn -0.315 0.107 2.170", "O -1.343 0.423 3.878", "O -0.625 0.079 -3.534", "O -0.569 1.922 1.308", "Br 3.819 -0.117 0.491", "O 1.430 -0.240 3.068", "O -1.668 -1.254 1.531", "O 0.834 -2.146 -2.144", "H -1.555 1.837 -1.585", "H -1.900 -1.224 0.018", "H 2.660 0.497 -1.365", "H -0.809 0.920 4.518", "H 1.170 -2.585 -1.345", "H -0.707 1.825 -0.201", "H 1.620 -0.422 0.370", "H 2.184 -0.243 2.444", "H -2.147 -1.935 -1.415", "H -1.225 2.467 1.774", "H 1.921 1.606 -2.210", "H -2.465 -1.266 2.088", "H -0.395 -0.629 -4.157"], "saddle 1": ["O -0.921 1.391 -1.223", "Sn 0.026 -0.470 -1.730", "O -1.830 -1.301 -0.973", "O 1.826 0.806 -1.911", "O 0.659 -0.621 0.261", "Sn -0.126 0.211 2.113", "O -0.734 1.085 3.830", "O -0.603 -0.056 -3.579", "O -0.363 1.990 1.146", "Br 2.870 1.775 1.116", "O 1.121 -0.999 3.105", "O -1.803 -0.778 1.537", "O 0.932 -2.186 -2.228", "H -1.882 1.411 -1.371", "H -1.921 -1.138 0.042", "H 2.172 1.182 -1.056", "H -0.567 0.502 4.588", "H 1.306 -2.626 -1.448", "H -0.743 1.706 -0.242", "H 1.624 -0.731 0.322", "H 1.587 -1.620 2.522", "H -1.942 -2.255 -1.128", "H 0.531 2.384 1.063", "H 1.743 1.553 -2.532", "H -2.608 -0.446 1.965", "H -0.354 -0.769 -4.189"], "intermediate 1": ["O -2.456 0.974 1.617", "Sn -1.688 0.420 -0.457", "O -1.390 -1.401 0.449", "O -0.718 0.016 -2.232", "O 0.263 0.854 0.349", "Sn 2.166 -0.093 0.363", "O 1.624 -0.718 -1.665", "O -1.942 2.412 -0.722", "O 2.427 0.315 2.328", "Br 3.253 2.046 -0.635", "O 1.040 -1.893 0.854", "O 3.756 -1.330 0.225", "O -3.559 -0.159 -0.988", "H -2.205 0.337 2.309", "H -1.912 -2.103 0.031", "H -1.226 -0.585 -2.800", "H 1.731 -1.674 -1.802", "H -4.025 0.569 -1.428", "H -2.178 1.848 1.943", "H 0.341 1.806 0.526", "H 1.169 -2.173 1.775", "H 0.015 -1.771 0.709", "H 1.723 0.899 2.652", "H 0.657 -0.467 -1.962", "H 4.576 -0.836 0.064", "H -1.443 2.706 -1.501"], "saddle 2": ["O -0.412 -0.385 -1.919", "Sn -1.569 0.617 -0.346", "O -1.911 2.278 -1.460", "O -2.682 1.662 1.343", "O 0.163 1.421 0.347", "Sn 2.630 -0.537 0.584", "O 1.840 0.393 2.153", "O -1.212 -0.877 1.025", "O 3.847 -2.025 1.119", "Br 4.450 1.258 0.055", "O 1.032 -2.007 0.841", "O 2.085 -0.662 -1.362", "O -3.229 -0.406 -0.917", "H 0.579 -0.511 -1.707", "H -2.673 2.161 -2.049", "H -3.507 2.105 1.077", "H 1.112 0.922 1.743", "H -3.764 0.105 -1.544", "H -0.762 -1.250 -2.192", "H 0.370 2.265 -0.082", "H 0.084 -1.574 0.907", "H 0.987 -2.678 0.139", "H 4.780 -1.770 1.041", "H -2.915 1.085 2.091", "H 2.614 -0.069 -1.921", "H -1.936 -1.522 1.031"], "the products' complex": ["O -3.661 -1.600 -0.284", "Sn -2.209 -0.402 -1.029", "O 0.180 0.057 1.817", "O -3.234 0.058 -2.672", "O -0.758 0.979 -1.887", "Sn 2.182 0.578 0.962", "O 1.167 1.700 -0.426", "O 4.002 0.745 0.091", "O 2.932 -0.834 2.196", "Br 2.352 2.595 2.628", "O -1.977 0.813 0.566", "O 1.696 -1.025 -0.469", "O -0.701 -1.736 -1.123", "H -3.407 -1.965 0.579", "H -0.649 0.410 1.349", "H -4.071 -0.435 -2.694", "H 0.943 2.578 -0.078", "H 2.167 -1.850 -0.268", "H 2.302 -1.070 2.894", "H 0.044 1.242 -1.283", "H 0.071 0.242 2.765", "H -2.716 0.708 1.189", "H -0.398 0.717 -2.750", "H 0.733 -1.286 -0.676", "H 3.968 1.380 -0.641", "H -0.957 -2.599 -0.758"]}, "run_times": ["search by a learned potential (OrbMol-v2) plus a model of solvation (26 atoms): 711 s on 32 vCPUs (AMD EPYC).", "convergence of saddles, with the descents to their ends, by B3LYP-D4 in C-PCM water, in PySCF, 9 runs (26 atoms): 652 to 1,290 s each on 16 vCPUs (AMD EPYC, Intel Xeon).", "relaxation of the lowest candidates by B3LYP-D4 in C-PCM water, in PySCF, 4 runs (26 atoms): 578 to 1,053 s each on 16 vCPUs (AMD EPYC, Intel Xeon).", "search by a learned potential (OrbMol-v2) plus a model of solvation, 6 runs (11 to 26 atoms): 127 to 1,879 s each on 16 vCPUs (AMD EPYC, Intel Xeon).", "vibrations by B3LYP-D4 in C-PCM water, in PySCF, 6 runs (26 atoms): 719 to 1,174 s each on 32 vCPUs (AMD EPYC, Intel Xeon).", "def2-TZVPD single points in PySCF, in four functionals in SMD water, and in ωB97M-V also in C-PCM and a vacuum, 10 runs (26 atoms): 787 to 1,234 s each on 8 vCPUs (AMD EPYC, Intel Xeon).", "relaxation of the lowest candidates by B3LYP-D4 in C-PCM water, in PySCF (15 atoms): 288 s on 8 vCPUs (AMD EPYC).", "vibrations by B3LYP-D4 in C-PCM water, in PySCF (15 atoms): 254 s on 16 vCPUs (AMD EPYC).", "relaxation of the lowest candidates by B3LYP-D4 in C-PCM water, in PySCF, 4 runs (2 to 11 atoms): 16 to 148 s each on 4 vCPUs (AMD EPYC, Intel Xeon).", "vibrations by B3LYP-D4 in C-PCM water, in PySCF, 4 runs (2 to 11 atoms): 7 to 268 s each on 4 vCPUs (AMD EPYC, Intel Xeon).", "search by a learned potential (OrbMol-v2) plus a model of solvation, 3 runs (2 to 9 atoms): 18 to 143 s each on 4 vCPUs (AMD EPYC).", "def2-TZVPD single points in PySCF, in four functionals in SMD water, and in ωB97M-V also in C-PCM and a vacuum, 5 runs (2 to 15 atoms): 16 to 378 s each on 4 vCPUs (AMD EPYC, Intel Xeon)."]}